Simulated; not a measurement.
{"series": "A free film of β (C2/m) Ga2O3 with (-201) faces, 6 layers of cations thick, in a 2×1 cell, at its crystal's own lattice, with n × (H2O taken up) on each face of the cell", "what_changes": "the number n", "about": "These values are gathered from the members' own records, and the series may have further members that aren't given here. A pair of members is compared in the methods that have both. The methods disagree on it if two put it in opposite orders, each by more than any stated margin, and it's otherwise too close to tell if one is within that margin. Signs are counted likewise. A percentage is null where the mean size is within the margin. Agreement between methods doesn't show that they're right.", "quantities": [{"quantity": "the mean surface energy of its two faces, against free H2O at 0 K, in J/m²", "methods_and_checks": ["Single points, in VASP unless another code is named, on r²SCAN+rVV10 structures that the learned potential PET-MAD searched, at 0 K with static nuclei. One-shot HSE06 is HSE06's energy and levels on r²SCAN+rVV10's orbitals, without self-consistency. r²SCAN+rVV10's adsorption energies of water, with no vibrations, against 10 heats measured on oxides' powders: 39% off on average (our mark is 25%), and 10 are too large in size; the changes between them are 59% off (mark 50%), and 26 of 33 go the right way. This missed our marks. r²SCAN+rVV10's adsorption energies of water and ammonia, with no vibrations, against 6 from thermal desorption off single faces of TiO2 and MgO: 24% off on average (our mark is 25%), and 5 are too large in size; the changes between them are 40% off (mark 50%), and 6 of 6 go the right way. This met our marks. r²SCAN+rVV10's surface energies with water, against 7 measured on powders: 62% off on average (our mark is 25%), and 0 are too large in size; the changes between them are 92% off (mark 50%), and 13 of 17 go the right way. This missed our marks. A search with twice the effort, from another seed, found a lower form, by over 0.02 J/m², in 3 of 34 films with an ending or moved ions that keep their phase. The largest gain was 0.09 J/m², or 8% of their mean surface energy. The records give the forms so found, but a film with no such start may have missed as much."], "members": [{"member": "n = 1", "r²SCAN+rVV10": 0.706, "r²SCAN": 0.523, "PBEsol": 0.437, "LDA": 0.514, "one-shot HSE06": 0.423}, {"member": "n = 2", "r²SCAN+rVV10": 0.128, "r²SCAN": -0.011, "PBEsol": -0.038, "LDA": -0.086, "one-shot HSE06": -0.051}, {"member": "n = 4", "note": "Some of its molecules are on no cation, and its levels depend on how those are turned, so they aren't compared.", "r²SCAN+rVV10": -0.62, "r²SCAN": -0.662, "PBEsol": -0.75, "LDA": -1.047, "one-shot HSE06": -0.601}, {"member": "n = 6", "note": "Some of its molecules are on no cation, and its levels depend on how those are turned, so they aren't compared.", "r²SCAN+rVV10": -1.167, "r²SCAN": -1.141, "PBEsol": -1.267, "LDA": -1.768, "one-shot HSE06": -1.007}], "agreement": {"margin": 0.02, "all methods": {"on_each_member's_sign": {"agree": 3, "disagree": 1}, "on_each_pair's_order": {"agree": 6, "disagree": 0}}, "r²SCAN against r²SCAN+rVV10": {"on_each_member's_sign": {"agree": 3, "disagree": 0, "too_close_to_tell": 1}, "on_each_pair's_order": {"agree": 6, "disagree": 0}, "mean_difference": -0.0845, "mean_absolute_difference_as_percent_of_the_mean_size": 14.9, "mean_absolute_difference_in_changes_between_members_as_percent_of_their_mean_size": 11.4}, "PBEsol against r²SCAN+rVV10": {"on_each_member's_sign": {"agree": 3, "disagree": 1}, "on_each_pair's_order": {"agree": 6, "disagree": 0}, "mean_difference": -0.166, "mean_absolute_difference_as_percent_of_the_mean_size": 25.4, "mean_absolute_difference_in_changes_between_members_as_percent_of_their_mean_size": 8.5}, "LDA against r²SCAN+rVV10": {"on_each_member's_sign": {"agree": 3, "disagree": 1}, "on_each_pair's_order": {"agree": 6, "disagree": 0}, "mean_difference": -0.358, "mean_absolute_difference_as_percent_of_the_mean_size": 54.7, "mean_absolute_difference_in_changes_between_members_as_percent_of_their_mean_size": 22.6}, "one-shot HSE06 against r²SCAN+rVV10": {"on_each_member's_sign": {"agree": 3, "disagree": 1}, "on_each_pair's_order": {"agree": 6, "disagree": 0}, "mean_difference": -0.0707, "mean_absolute_difference_as_percent_of_the_mean_size": 24.5, "mean_absolute_difference_in_changes_between_members_as_percent_of_their_mean_size": 24.0}}}, {"quantity": "the film's energy over the compound's usual crystal, against free H2O at 0 K, in meV per cation", "methods_and_checks": ["Single points, in VASP unless another code is named, on r²SCAN+rVV10 structures that the learned potential PET-MAD searched, at 0 K with static nuclei. One-shot HSE06 is HSE06's energy and levels on r²SCAN+rVV10's orbitals, without self-consistency. r²SCAN+rVV10's adsorption energies of water, with no vibrations, against 10 heats measured on oxides' powders: 39% off on average (our mark is 25%), and 10 are too large in size; the changes between them are 59% off (mark 50%), and 26 of 33 go the right way. This missed our marks. r²SCAN+rVV10's adsorption energies of water and ammonia, with no vibrations, against 6 from thermal desorption off single faces of TiO2 and MgO: 24% off on average (our mark is 25%), and 5 are too large in size; the changes between them are 40% off (mark 50%), and 6 of 6 go the right way. This met our marks. r²SCAN+rVV10's surface energies with water, against 7 measured on powders: 62% off on average (our mark is 25%), and 0 are too large in size; the changes between them are 92% off (mark 50%), and 13 of 17 go the right way. This missed our marks. A search with twice the effort, from another seed, found a lower form, by over 0.02 J/m², in 3 of 34 films with an ending or moved ions that keep their phase. The largest gain was 0.09 J/m², or 8% of their mean surface energy. The records give the forms so found, but a film with no such start may have missed as much."], "members": [{"member": "n = 1", "r²SCAN+rVV10": 164.7, "r²SCAN": 122.1, "PBEsol": 101.9, "LDA": 119.9, "one-shot HSE06": 98.8}, {"member": "n = 2", "r²SCAN+rVV10": 29.8, "r²SCAN": -2.7, "PBEsol": -8.9, "LDA": -20.1, "one-shot HSE06": -11.9}, {"member": "n = 4", "note": "Some of its molecules are on no cation, and its levels depend on how those are turned, so they aren't compared.", "r²SCAN+rVV10": -144.5, "r²SCAN": -154.3, "PBEsol": -175.1, "LDA": -244.2, "one-shot HSE06": -140.1}, {"member": "n = 6", "note": "Some of its molecules are on no cation, and its levels depend on how those are turned, so they aren't compared.", "r²SCAN+rVV10": -272.1, "r²SCAN": -266.1, "PBEsol": -295.6, "LDA": -412.5, "one-shot HSE06": -235.0}], "agreement": {"margin": 3.0, "all methods": {"on_each_member's_sign": {"agree": 3, "disagree": 1}, "on_each_pair's_order": {"agree": 6, "disagree": 0}}, "r²SCAN against r²SCAN+rVV10": {"on_each_member's_sign": {"agree": 3, "disagree": 0, "too_close_to_tell": 1}, "on_each_pair's_order": {"agree": 6, "disagree": 0}, "mean_difference": -19.7, "mean_absolute_difference_as_percent_of_the_mean_size": 14.9, "mean_absolute_difference_in_changes_between_members_as_percent_of_their_mean_size": 11.3}, "PBEsol against r²SCAN+rVV10": {"on_each_member's_sign": {"agree": 3, "disagree": 1}, "on_each_pair's_order": {"agree": 6, "disagree": 0}, "mean_difference": -38.9, "mean_absolute_difference_as_percent_of_the_mean_size": 25.5, "mean_absolute_difference_in_changes_between_members_as_percent_of_their_mean_size": 8.5}, "LDA against r²SCAN+rVV10": {"on_each_member's_sign": {"agree": 3, "disagree": 1}, "on_each_pair's_order": {"agree": 6, "disagree": 0}, "mean_difference": -83.7, "mean_absolute_difference_as_percent_of_the_mean_size": 54.8, "mean_absolute_difference_in_changes_between_members_as_percent_of_their_mean_size": 22.7}, "one-shot HSE06 against r²SCAN+rVV10": {"on_each_member's_sign": {"agree": 3, "disagree": 1}, "on_each_pair's_order": {"agree": 6, "disagree": 0}, "mean_difference": -16.5, "mean_absolute_difference_as_percent_of_the_mean_size": 24.4, "mean_absolute_difference_in_changes_between_members_as_percent_of_their_mean_size": 23.9}}}, {"quantity": "the film's gap, in eV", "methods_and_checks": ["Single points, in VASP unless another code is named, on r²SCAN+rVV10 structures that the learned potential PET-MAD searched, at 0 K with static nuclei. One-shot HSE06 is HSE06's energy and levels on r²SCAN+rVV10's orbitals, without self-consistency. The crystals' ionisation energies in HSE06, one-shot or self-consistent, against 9 from photoemission on oxides and GaN: 7% off on average (our mark is 10%), and 3 are too large in size; the changes between them are 71% off (mark 50%), and 24 of 27 go the right way. This missed our marks. A search with twice the effort, from another seed, found a lower form, by over 0.02 J/m², in 3 of 34 films with an ending or moved ions that keep their phase. The largest gain was 0.09 J/m², or 8% of their mean surface energy. The records give the forms so found, but a film with no such start may have missed as much. With hydrogen on the faces, the levels depend on which of several nearly tied arrangements is lowest. In 33 of our first 94 watered films with several forms, those within 0.1 eV of each other differed by over 0.5 eV in the vacuum's step, and by up to 1.9 eV, or 30% of an ionisation energy. One-shot gaps are wider than self-consistent ones by 10% in TiO2, 32% in CeO2, and within 5% of them in our other compounds that had both."], "members": [{"member": "n = 1", "r²SCAN+rVV10": 2.83, "one-shot HSE06": 4.09}, {"member": "n = 2", "r²SCAN+rVV10": 2.71, "one-shot HSE06": 3.97}, {"member": "n = 4", "note": "Some of its molecules are on no cation, and its levels depend on how those are turned, so they aren't compared."}, {"member": "n = 6", "note": "Some of its molecules are on no cation, and its levels depend on how those are turned, so they aren't compared."}], "agreement": {"margin": 0.05, "one-shot HSE06 against r²SCAN+rVV10": {"on_each_member's_sign": {"agree": 2, "disagree": 0}, "on_each_pair's_order": {"agree": 1, "disagree": 0}, "mean_difference": 1.26, "mean_absolute_difference_as_percent_of_the_mean_size": 45.5, "mean_absolute_difference_in_changes_between_members_as_percent_of_their_mean_size": 0.0}}}, {"quantity": "the crystal's ionisation energy through the film's faces, as their mean, in eV", "methods_and_checks": ["Single points, in VASP unless another code is named, on r²SCAN+rVV10 structures that the learned potential PET-MAD searched, at 0 K with static nuclei. One-shot HSE06 is HSE06's energy and levels on r²SCAN+rVV10's orbitals, without self-consistency. The crystals' ionisation energies in HSE06, one-shot or self-consistent, against 9 from photoemission on oxides and GaN: 7% off on average (our mark is 10%), and 3 are too large in size; the changes between them are 71% off (mark 50%), and 24 of 27 go the right way. This missed our marks. A search with twice the effort, from another seed, found a lower form, by over 0.02 J/m², in 3 of 34 films with an ending or moved ions that keep their phase. The largest gain was 0.09 J/m², or 8% of their mean surface energy. The records give the forms so found, but a film with no such start may have missed as much. With hydrogen on the faces, the levels depend on which of several nearly tied arrangements is lowest. In 33 of our first 94 watered films with several forms, those within 0.1 eV of each other differed by over 0.5 eV in the vacuum's step, and by up to 1.9 eV, or 30% of an ionisation energy. One-shot gaps are wider than self-consistent ones by 10% in TiO2, 32% in CeO2, and within 5% of them in our other compounds that had both."], "members": [{"member": "n = 1", "r²SCAN+rVV10": 7.79, "one-shot HSE06": 8.63}, {"member": "n = 2", "r²SCAN+rVV10": 8.0, "one-shot HSE06": 8.85}, {"member": "n = 4", "note": "Some of its molecules are on no cation, and its levels depend on how those are turned, so they aren't compared."}, {"member": "n = 6", "note": "Some of its molecules are on no cation, and its levels depend on how those are turned, so they aren't compared."}], "agreement": {"margin": 0.05, "one-shot HSE06 against r²SCAN+rVV10": {"on_each_member's_sign": {"agree": 2, "disagree": 0}, "on_each_pair's_order": {"agree": 1, "disagree": 0}, "mean_difference": 0.845, "mean_absolute_difference_as_percent_of_the_mean_size": 10.7, "mean_absolute_difference_in_changes_between_members_as_percent_of_their_mean_size": 4.8}}}, {"quantity": "the energy of the change from the bare film, against free H2O at 0 K, in eV for each (H2O taken up)", "methods_and_checks": ["Single points, in VASP unless another code is named, on r²SCAN+rVV10 structures that the learned potential PET-MAD searched, at 0 K with static nuclei. One-shot HSE06 is HSE06's energy and levels on r²SCAN+rVV10's orbitals, without self-consistency. r²SCAN+rVV10's adsorption energies of water, with no vibrations, against 10 heats measured on oxides' powders: 39% off on average (our mark is 25%), and 10 are too large in size; the changes between them are 59% off (mark 50%), and 26 of 33 go the right way. This missed our marks. r²SCAN+rVV10's adsorption energies of water and ammonia, with no vibrations, against 6 from thermal desorption off single faces of TiO2 and MgO: 24% off on average (our mark is 25%), and 5 are too large in size; the changes between them are 40% off (mark 50%), and 6 of 6 go the right way. This met our marks. r²SCAN+rVV10's surface energies with water, against 7 measured on powders: 62% off on average (our mark is 25%), and 0 are too large in size; the changes between them are 92% off (mark 50%), and 13 of 17 go the right way. This missed our marks. A search with twice the effort, from another seed, found a lower form, by over 0.02 J/m², in 3 of 34 films with an ending or moved ions that keep their phase. The largest gain was 0.09 J/m², or 8% of their mean surface energy. The records give the forms so found, but a film with no such start may have missed as much."], "members": [{"member": "n = 1", "r²SCAN+rVV10": -1.638, "r²SCAN": -1.557, "PBEsol": -1.337, "LDA": -1.569, "one-shot HSE06": -1.463}, {"member": "n = 2", "r²SCAN+rVV10": -1.628, "r²SCAN": -1.527, "PBEsol": -1.333, "LDA": -1.625, "one-shot HSE06": -1.396}, {"member": "n = 4", "note": "Some of its molecules are on no cation, and its levels depend on how those are turned, so they aren't compared.", "r²SCAN+rVV10": -1.337, "r²SCAN": -1.219, "PBEsol": -1.165, "LDA": -1.485, "one-shot HSE06": -1.082}, {"member": "n = 6", "note": "Some of its molecules are on no cation, and its levels depend on how those are turned, so they aren't compared.", "r²SCAN+rVV10": -1.147, "r²SCAN": -1.036, "PBEsol": -1.018, "LDA": -1.326, "one-shot HSE06": -0.911}], "agreement": {"margin": 0.03, "all methods": {"on_each_member's_sign": {"agree": 4, "disagree": 0}, "on_each_pair's_order": {"agree": 5, "disagree": 1}}, "r²SCAN against r²SCAN+rVV10": {"on_each_member's_sign": {"agree": 4, "disagree": 0}, "on_each_pair's_order": {"agree": 5, "disagree": 0, "too_close_to_tell": 1}, "mean_difference": 0.103, "mean_absolute_difference_as_percent_of_the_mean_size": 7.1, "mean_absolute_difference_in_changes_between_members_as_percent_of_their_mean_size": 6.9}, "PBEsol against r²SCAN+rVV10": {"on_each_member's_sign": {"agree": 4, "disagree": 0}, "on_each_pair's_order": {"agree": 5, "disagree": 0, "too_close_to_tell": 1}, "mean_difference": 0.224, "mean_absolute_difference_as_percent_of_the_mean_size": 15.6, "mean_absolute_difference_in_changes_between_members_as_percent_of_their_mean_size": 36.2}, "LDA against r²SCAN+rVV10": {"on_each_member's_sign": {"agree": 4, "disagree": 0}, "on_each_pair's_order": {"agree": 5, "disagree": 0, "too_close_to_tell": 1}, "mean_difference": -0.0638, "mean_absolute_difference_as_percent_of_the_mean_size": 6.9, "mean_absolute_difference_in_changes_between_members_as_percent_of_their_mean_size": 50.7}, "one-shot HSE06 against r²SCAN+rVV10": {"on_each_member's_sign": {"agree": 4, "disagree": 0}, "on_each_pair's_order": {"agree": 5, "disagree": 0, "too_close_to_tell": 1}, "mean_difference": 0.224, "mean_absolute_difference_as_percent_of_the_mean_size": 15.6, "mean_absolute_difference_in_changes_between_members_as_percent_of_their_mean_size": 13.8}}}, {"quantity": "the mean surface stress, in N/m", "methods_and_checks": ["Single points, in VASP unless another code is named, on r²SCAN+rVV10 structures that the learned potential PET-MAD searched, at 0 K with static nuclei. One-shot HSE06 is HSE06's energy and levels on r²SCAN+rVV10's orbitals, without self-consistency. It hasn't been checked against measurements. A search with twice the effort, from another seed, found a lower form, by over 0.02 J/m², in 3 of 34 films with an ending or moved ions that keep their phase. The largest gain was 0.09 J/m², or 8% of their mean surface energy. The records give the forms so found, but a film with no such start may have missed as much."], "members": [{"member": "n = 1", "r²SCAN+rVV10": -0.78}, {"member": "n = 2", "r²SCAN+rVV10": 0.29}, {"member": "n = 4", "note": "Some of its molecules are on no cation, and its levels depend on how those are turned, so they aren't compared.", "r²SCAN+rVV10": 0.22}, {"member": "n = 6", "note": "Some of its molecules are on no cation, and its levels depend on how those are turned, so they aren't compared.", "r²SCAN+rVV10": 0.59}]}]}